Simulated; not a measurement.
{"formula": "LuCrO3", "space_group": "Pnma", "property": "band gap", "method": {"name": "HSE06, without phonons or spin–orbit coupling", "program": "dft", "known_error": "In our tests on 44 magnetic insulators of 3d metals, HSE06 missed the measured gap, mostly an edge of absorption, by 0.7 eV on average, and was usually too wide."}, "notes": ["Excitations within a partly filled d shell can absorb light far below this gap.", "Coordinates of k are in the reciprocal axes of the conventional cell.", "The remaining notes are on the crystal's structure and ground state.", "r²SCAN+U can choose the wrong magnetic order, or give one to a crystal that really has none."], "values": {"band_gap_eV": 4.46, "gap_type": "indirect", "valence_top_at": "zone-boundary point k = (0.5, 0, 0.5)", "conduction_bottom_at": "Γ", "least_direct_gap_eV": 4.52, "least_direct_gap_at": "Γ", "sizes_of_the_largest_moments_within_atomic_spheres_μB": {"Cr": 2.42}}, "measured": ["Measured: ordered moment 2.51 μB (for Cr, 4.2 K).", "Measured: ordered moment 2.76 μB (orthorhombic perovskite (GdFeO3 type), for Cr, 1.5 K, neutron powder diffraction)."], "structure": {"cell": {"a": 5.502, "b": 7.485, "c": 5.167}, "sites": [["Lu", "4c", 0.0716, 0.25, 0.479], ["Cr", "4a", 0, 0, 0], ["O", "4c", 0.4566, 0.25, 0.6185], ["O", "8d", 0.1952, 0.5597, 0.6893]], "relaxed_in": "r²SCAN+U (U = 1 eV on Cr)", "starting_structure": "a calculated one from the Materials Project"}, "ground_state": {"method": "r²SCAN+U", "program": "dft", "energy_above_hull_meV_per_atom": 0, "band_gap_eV": 3.03, "magnetic_order": "antiferromagnetic"}, "run_times": {"this_property": ["HSE06 single point with band energies (20 atoms, 24 k-points, bands at 6 k-points, spin-polarised): 60 s on 16 vCPUs (AMD EPYC)."]}}